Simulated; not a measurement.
{"step": "Me-amd* → CH3NC(CH2)NCH3* + H*", "abbreviations": {"Me-amd": "N,N'-dimethylacetamidinate, C4H9N2"}, "face": "IrSi(011)", "about": "Part of a network of reactions for the thermal atomic layer deposition of IrSi on itself. The slab was cut from the crystal at rev-vdW-DF2's lattice (a = 5.556, b = 3.295, c = 6.265 Å), and is 7.4 Å thick, with its lowest 50% of atoms held and Si outermost. In rev-vdW-DF2 it had the lowest surface energy, by only 1 to 3%, of 38 endings of 9 low-index faces that aren't polar, each in its smallest cell, at chemical potentials midway between those of the film's equilibria with its two neighbouring solids. In rev-vdW-DF2's tests of this slab with Cl, CO and an adatom, a finer k-mesh than the energies' moved an energy of adsorption by up to 0.03 eV (1.6%), and more held layers by 0.07 eV (4.1%), where the percentages are of those energies' mean size.", "method": "Plane-wave PAW DFT in our DFT code. rev-vdW-DF2 made the structures and vibrations, from starts that learned potentials proposed, and r²SCAN+rVV10, optB88-vdW and RPBE are single points on those structures. optB88-vdW is close kin to rev-vdW-DF2, so their agreement shows little, and RPBE has no dispersion, so it binds large fragments too weakly. A star marks what is adsorbed. Each fragment is alone in its cell on a clean face, where a film that grows is crowded and rough. Energies are electronic, with no zero-point energy unless they say so. The slab is Ir48Si48, with its lowest 48 atoms held, in a cell of 1.57 nm² by 25 Å, with a dipole correction. Its k-mesh is 2×2 shifted for structures and 2×2 shifted for energies, which are extrapolated from a Gaussian smearing of 0.2 eV. Each energy had a search for lower electronic states. rev-vdW-DF2's also tested for a magnet, and the other methods have spin only where it found one. Wavenumbers are with the slab held still, so by the reduced mass the stretch of a bond to one of its atoms is too low, by up to about half where that atom is much the lighter. Reactants and products are each at their lowest found, and apart, from runs that aren't among those timed here. Atoms count as bonded within 1.22 times the sum of their covalent radii plus 0.1 Å, and hollows of different stacking aren't told apart.", "search": "The learned potential PET-MAD began 18 scans and 40 guesses with the bonds half made, and refined the lowest, which it also tried at 24 other places. Another learned potential climbed from 32 copies of the lowest tops. DFT tried 4 of the lowest paths, and a lower one may exist. Moves between sites and conformers are taken to be faster than the step. One calculator jumped between all these structures, which is the likely cause of any warning on its trajectory's energy.", "known_errors": ["Against 15 barriers of small molecules on Ru, Rh, Ir and NiAl, derived from measurements (three are those of functionals that match molecular beams, one of them RPBE), the mean absolute error was 0.41 eV (46% of the mean size) in rev-vdW-DF2, 0.50 (55%) in r²SCAN+rVV10, 0.35 (39%) in optB88-vdW and 0.16 (18%) in RPBE. On average rev-vdW-DF2 put the 7 from the gas 0.56 eV (77%) too low, the 5 splittings on the surface 0.29 eV (31%) too low and the 3 recombinations 0.28 eV (22%) too high. In rev-vdW-DF2, 29 differences between them of over 0.2 eV (0.87 on average) were 58% off, and 86% had the right sign. So rev-vdW-DF2 missed our pass mark (0.2 eV and 25%, with differences under 50% off and 85% right in sign). RPBE met it. Trends between faces are barely tested. No measured case had a halogen, a precursor or a large ligand, or was on Mo or a silicide.", "A random 162 steps were searched again on PET-MAD alone, about three times as hard and from another seed. In rev-vdW-DF2 its top was over 0.1 eV lower (about 14% of a typical barrier) in 24, and that much higher in 11. Only 10 of the lower ones were converged saddles that lead to the products, and those were at most 0.5 eV lower.", "As a test of the program alone, VASP made r²SCAN+rVV10 single points on the same structures for 1099 steps of smaller fragments without spin. Its barriers differed from our DFT code's by a mean 0.004 eV (0.6% of their mean size), and by at most 0.03."], "outcome": "The top is a saddle that was converged on DFT's forces, with a negative curvature along its mode. DFT relaxations from its two sides gave the structures before and after it. Those could stop at 0.05 eV/Å, so either may be a shelf and no true minimum.", "top_above_the_reactants_eV": {"rev-vdW-DF2": 1.2, "r²SCAN+rVV10": 1.26, "optB88-vdW": 1.25, "RPBE": 1.56, "range": "0.36 eV, 27% of their mean size (0.06 eV without RPBE)"}, "reaction_energy_eV": {"rev-vdW-DF2": 0.65, "r²SCAN+rVV10": 0.52, "optB88-vdW": 0.77, "RPBE": 1.13, "range": "0.61 eV, 79% of their mean size (0.25 eV without RPBE)", "signs": "agree"}, "rates": {"about": "By transition-state theory, at kT/h over the highest in free energy of the top and the two sides, with no tunnelling, diffusion or count of equivalent paths. Where two fragments meet, a constant is per site, and is to be multiplied by both coverages. The adsorbate's atoms vibrate harmonically on a rigid slab, with imaginary modes and those under 50 cm⁻¹ raised to that, which understates the entropy of what is loosely bound.", "°C": [200, 300, 400], "forward": {"rev-vdW-DF2_zero_point_change_to_the_top_eV": -0.21, "rev-vdW-DF2_prefactor_over_the_top_at_300_°C_per_s": "2.6e+12", "log10_rate_constant_per_s": {"rev-vdW-DF2": [1.8, 3.7, 5.1], "r²SCAN+rVV10": [1.2, 3.2, 4.6], "optB88-vdW": [1.3, 3.3, 4.7], "RPBE": [-2.0, 0.6, 2.4], "range": [3.8, 3.1, 2.7], "range_without_RPBE": [0.6, 0.5, 0.5]}}, "backward": {"rev-vdW-DF2_zero_point_change_to_the_top_eV": -0.08, "rev-vdW-DF2_prefactor_over_the_top_at_300_°C_per_s": "9.8e+12", "log10_rate_constant_per_s": {"rev-vdW-DF2": [7.9, 8.8, 9.5], "r²SCAN+rVV10": [5.9, 7.2, 8.1], "optB88-vdW": [8.7, 9.5, 10.1], "RPBE": [9.2, 9.9, 10.4], "range": [3.3, 2.7, 2.3], "range_without_RPBE": [2.8, 2.3, 2.0]}}}, "in_rev-vdW-DF2": {"apart": {"Me-amd*": "N to 1 Si (×2)", "CH3NC(CH2)NCH3*": "C to 1 Ir; N to 1 Si (×2)", "H*": "H to 1 Ir"}, "along_the_path": {"before": {"eV_against_the_top_on_the_structures_mesh": -0.52, "parting_C7–H8_Å": 1.1, "bonded": "N to 1 Si (×2)"}, "top": {"eV_against_the_top_on_the_structures_mesh": 0.0, "parting_C7–H8_Å": 1.48, "bonded": "N to 1 Si (×2); H to 1 Ir"}, "after": {"eV_against_the_top_on_the_structures_mesh": -0.43, "parting_C7–H8_Å": 2.91, "bonded": "N to 1 Si (×2); H to 1 Ir"}}, "at_the_top": {"bonds_to_the_slab_Å": {"N5–Si(s)": [1.83], "H8–Ir(s)": [1.8], "N11–Si(s)": [1.84]}, "own_bonds_Å": {"C1–N5": 1.48, "N5–C6": 1.39, "C6–C7": 1.4, "C6–N11": 1.4, "N11–C12": 1.48}, "bader_charge_e": -1.11, "bader_charges_e": {"C1": 0.31, "N5": -1.36, "C6": 0.79, "C7": -0.09, "N11": -1.34, "C12": 0.32}, "work_function_eV": {"clean": 4.95, "with_it": 4.47}, "d_band_centre_of_the_bonded_atoms_when_clean_eV": -2.08, "largest_move_of_a_slab_atom_Å": 0.23, "wavenumbers_cm-1": "714i 71 91 126 142 150 173 230 270 296 309 399 433 502 581 597 664 841 891 939 991 1047 1053 1082 1096 1110 1137 1158 1254 1356 1397 1406 1428 1432 1448 1453 1496 2912 2921 2986 2988 3002 3021 3047 3135", "structure_Å": "C1 0.00 0.00 2.48; H2 1.06 0.30 2.42; H3 -0.12 -0.96 1.95; H4 -0.28 -0.14 3.53; N5 -0.89 1.00 1.86; C6 -0.67 2.33 2.19; C7 -1.80 3.16 2.26; H8 -1.84 3.15 0.78; H9 -1.67 4.23 2.41; H10 -2.76 2.73 2.54; N11 0.60 2.89 1.98; C12 1.02 3.99 2.86; H13 0.95 3.66 3.91; H14 2.07 4.22 2.64; H15 0.44 4.91 2.74; Si(s) -1.56 0.66 0.19; Ir(s) -1.39 2.86 -0.95; Si(s) 0.88 3.13 0.18"}}, "run_times": ["a search for a fragment's poses with the learned potential PET-MAD (111 atoms): 761 s on 16 vCPUs (AMD EPYC).", "a search for a step's saddles with the learned potential PET-MAD (111 atoms): 1,600 s on 16 vCPUs (Intel Xeon).", "rev-vdW-DF2 search for a saddle and its ends in our DFT code, with the learned potential PET-MAD choosing the steps, 2 runs (111 atoms): 850 to 3,053 s each on 16 vCPUs (AMD EPYC, Intel Xeon).", "rev-vdW-DF2 relaxation of a slab in our DFT code (96 atoms): 55 s on 16 vCPUs (AMD EPYC).", "rev-vdW-DF2 single point on a slab in our DFT code, with a search for lower electronic states, 3 runs (96 to 111 atoms): 29 to 274 s each on 16 vCPUs (AMD EPYC).", "r²SCAN+rVV10 single point on a slab in our DFT code, with a search for lower electronic states, 2 runs (96 to 111 atoms): 116 to 159 s each on 16 vCPUs (AMD EPYC).", "optB88-vdW single point on a slab in our DFT code, with a search for lower electronic states, 2 runs (96 to 111 atoms): 31 to 53 s each on 16 vCPUs (AMD EPYC, Intel Xeon).", "RPBE single point on a slab in our DFT code, with a search for lower electronic states, 2 runs (96 to 111 atoms): 21 to 48 s each on 16 vCPUs (AMD EPYC).", "searches for saddles and their ends with a learned potential, and not DFT (111 atoms): 21 s on one shared H100.", "rev-vdW-DF2 force constants of an adsorbate by finite differences in our DFT code, 3 runs (111 atoms): 797 to 2,286 s each on 16 vCPUs (AMD EPYC, Intel Xeon)."]}